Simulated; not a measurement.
{"formula": "MgVO3", "space_group": "Cmcm", "property": "dielectric response", "method": {"name": "PBEsol+U (U = 2.4 eV on V) perturbation theory, at 0 K, in its magnetic order and averaged over that order's domains", "program": "dft", "known_error": "In our tests of PBEsol on magnetic insulators, nearly all with a U, the electronic permittivity was typically 17% above the measured one (17 crystals, whose mean errors ran from 5 to 40%), and the static one typically 15% off, mostly too high, and at worst by about 43% (19, many measured at room temperature)."}, "notes": ["The indices and the reflectance, at normal incidence, hold well below the gap and above the vibrations, and the polarisability is by Clausius and Mossotti's relation. A single permittivity is a mean over directions, and the single index and the reflectance follow from the mean electronic permittivity. The principal indices are listed lowest first, and the birefringence is their spread.", "Tensors have x along a and y in the plane of a and b, and a Born tensor is that of the atom at its site's listed position, with a row for each direction of the field. An element's sites are numbered in the structure's order.", "The listed frequencies are harmonic, at Γ and transverse, with each degenerate set given once. Stability away from Γ wasn't calculated.", "The remaining notes are on the crystal's structure and ground state.", "r²SCAN+U can choose the wrong magnetic order, or give one to a crystal that really has none.", "A U can give moments to a compound with one d electron that really has none, as it does the metal SrVO₃, and VO₂, whose ions really pair."], "caution": "The crystal's structure or ground state is in some doubt; see the notes after the results.", "values": {"static_permittivity": 6.35, "electronic_permittivity": 3.34, "ionic_permittivity": 3.01, "refractive_index": 1.83, "principal_refractive_indices": [1.726, 1.829, 1.923], "birefringence": 0.197, "reflectance_below_the_gap": 0.086, "electronic_polarisability_Å3_per_formula_unit": 7.29, "static_permittivity_tensor": [[6.13, 0, 0], [0, 5.27, 0], [0, 0, 7.65]], "electronic_permittivity_tensor": [[2.98, 0, 0], [0, 3.35, 0], [0, 0, 3.7]], "born_charges_e": [{"site": "Mg", "mean": 2.26, "tensor": [[2.61, 0, 0], [0, 2.25, 0], [0, 0, 1.91]]}, {"site": "V", "mean": 3.01, "tensor": [[2.09, 0, 0], [0, 3.23, 0], [0, 0, 3.71]]}, {"site": "O1", "mean": -1.64, "tensor": [[-0.71, 0, 0], [0, -3.47, 0], [0, 0, -0.74]]}, {"site": "O2", "mean": -1.81, "tensor": [[-2.0, 0, 0], [0, -1.0, 0.36], [0, 0.6, -2.44]]}], "infrared_active_frequencies_cm-1": [153, 192, 270, 342, 398, 398, 466, 524, 584, 687, 949], "permittivity_that_each_adds": [0.26, 0.16, 0.01, 0.01, 0.24, 0.54, 0.11, 1.04, 0.35, 0.02, 0.26], "other_optical_frequencies_cm-1": [91, 189, 236, 266, 291, 317, 325, 365, 408, 430, 454, 461, 596, 629, 662, 980], "highest_polar_longitudinal_frequency_cm-1": 1062}, "structure": {"cell": {"a": 5.258, "b": 10.104, "c": 5.229}, "sites": [["Mg", "4c", 0, 0.0743, 0.25], ["V", "4c", 0, 0.4294, 0.25], ["O", "4c", 0, 0.2663, 0.25], ["O", "8e", 0.2623, 0, 0]], "relaxed_in": "r²SCAN+U (U = 1 eV on V)", "starting_structure": "a measured one from the Crystallography Open Database"}, "ground_state": {"method": "r²SCAN+U", "program": "dft", "energy_above_hull_meV_per_atom": 0, "magnetic_order": "antiferromagnetic", "kind_of_order_is_decided_in_this_method": false}, "notes_on_the_results": {"notes": ["Perturbation theory here doesn't take r²SCAN+U with spin, so the crystal was relaxed again in PBEsol+U, with a U of 2.4 eV on V. These results are for that crystal, and the structure that is given is the one from which it began. The new cell is 0.3% larger, and its gap on the k-mesh is 2.51 eV.", "Of the 3.01 that the ions add to the mean permittivity, 1.04 comes from the vibration at 524 cm⁻¹ (kinetic energy 68% O and 27% V), 0.54 from that at 398 cm⁻¹ (75% Mg, 13% O and 12% V) and 0.35 from that at 584 cm⁻¹ (56% O and 44% V). The lowest vibration that adds 0.1 or more is at 153 cm⁻¹ (82% O and 17% Mg), and adds 0.26. The polar vibrations' mean frequency, weighted by what each adds and taken over inverse squares, is 339 cm⁻¹.", "The lowest optical vibration's kinetic energy is 83% O and 13% V, and the highest one's 79% O and 21% V.", "The structure's symmetry forbids piezoelectricity.", "The remaining notes are on the crystal's structure and ground state.", "The crystal's relaxation began in space group Cmc2_1 with 10 atoms in the primitive cell, and ended within 0.03 Å of the higher symmetry of space group Cmcm.", "The magnetic order is undecided, since the lowest states are too close to rank with confidence.", "The gap depends on the order: in r²SCAN+U and on the same k-points, another state, with a net moment of 1.0 μB per formula unit, has a gap that is 0.14 eV narrower."]}, "run_times": {"this_property": ["PBEsol+U single point, 4 runs (20 atoms, spin-polarised): from 5 s (18 k-points, light settings) to 29 s (36 k-points) on 4 vCPUs, summing to 70 s.", "PBEsol+U single point (20 atoms, 150 k-points, spin-polarised): 17 s on 16 vCPUs (AMD EPYC).", "PBEsol+U search for the lowest filling of the orbitals, 2 runs (20 atoms, 8 k-points, spin-polarised, light settings): 6 to 7 s each on 4 vCPUs (AMD EPYC).", "PBEsol+U relaxation (20 atoms, 36 k-points, spin-polarised, 5 steps): 22 s on 16 vCPUs (AMD EPYC).", "PBEsol+U single point with band energies, 2 runs (20 atoms, 150 k-points, spin-polarised): 22 s (bands at 34 k-points) and 38 s (bands at 91 k-points) on 16 vCPUs.", "PBEsol+U DFPT Γ-point phonons, permittivity and Born charges with their ground state (20 atoms, 60 k-points, 144-point k-mesh for the field's response in a reduced basis, spin-polarised): 62 min on 16 vCPUs (Intel Xeon).", "Together these used 17 vCPU-hours."]}}